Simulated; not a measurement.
{"formula": "Rb3AlBi2", "space_group": "Ibam", "property": "spin–orbit splittings at the band edges", "method": {"name": "r²SCAN with spin–orbit coupling", "program": "dft", "known_error": "In our tests on 11 semiconductors with no atom heavier than tellurium, r²SCAN's split-off energies were typically 5% under the measured ones (in Carrier and Wei, arXiv:cond-mat/0403409), while its gaps are usually too narrow, and its spin splittings have had only one test against measurement (Sakano et al., arXiv:1205.3005)."}, "notes": ["The bands, and so the gap, were made self-consistent with spin–orbit coupling, with no atom moved.", "The crystal has an inversion, which with time reversal keeps every level twofold, so no band's spins are split.", "Coordinates of k are in the reciprocal axes of the conventional cell.", "The remaining notes are on the crystal's structure and ground state.", "The ground state's two gaps alone don't show whether spin–orbit coupling has inverted the bands.", "Without spin–orbit coupling, the gap in r²SCAN+rVV10 of a compound of Pb, Bi or Po can be far wider than the real one, as it is in PbTe and Bi₂Te₃.", "With spin–orbit coupling a gap in r²SCAN+rVV10 is usually too narrow, unless the bands are inverted, so it needn't be nearer the real one than the gap without."], "caution": "Some of these results are doubtful; see the notes after them.", "values": {"r²SCAN_gap_without_the_coupling_eV": 0.45, "r²SCAN_gap_with_the_coupling_eV": 0.24, "valence_top_at": "near k = (0, 0, 0.25)", "conduction_bottom_at": "Γ", "valence_spin_splitting_meV": 0, "valence_spin_splitting_coefficient_α_eV_Å": 0, "conduction_spin_splitting_meV": 0, "conduction_spin_splitting_coefficient_α_eV_Å": 0}, "structure": {"cell": {"a": 8.874, "b": 15.549, "c": 7.418}, "sites": [["Rb", "4a", 0, 0, 0.25], ["Rb", "8j", 0.2015, 0.3257, 0], ["Al", "4b", 0.5, 0, 0.25], ["Bi", "8j", 0.1805, 0.5923, 0]], "relaxed_in": "r²SCAN+rVV10", "starting_structure": "a guess, made by putting other elements into another crystal's structure, and relaxing or resizing it with learned potentials"}, "ground_state": {"method": "r²SCAN+rVV10", "program": "dft", "energy_above_hull_meV_per_atom": 4, "magnetic_order": "none"}, "notes_on_the_results": {"notes": ["In so narrow a gap the coupling may have inverted the bands, which this calculation doesn't check.", "Without the coupling, neither edge is a threefold level that lies clear of the other bands, so no split-off energy is given."]}, "run_times": {"this_property": ["r²SCAN single point, 2 runs (12 atoms): 17 s (3×3×3 k-mesh) and 20 s (75 k-points) on 4 vCPUs (Intel Xeon).", "r²SCAN single point with band energies (12 atoms, 48 k-points, bands at 66 k-points): 14 s on 16 vCPUs (Intel Xeon).", "r²SCAN single point with band energies (12 atoms, 48 k-points, bands at 14 k-points): 20 s on 4 vCPUs (Intel Xeon).", "r²SCAN+SOC single point with band energies (12 atoms, 32 k-points, with a search for the band edges over many further k-points): 47 s on 16 vCPUs (Intel Xeon).", "Together these used 20 vCPU-minutes."]}}